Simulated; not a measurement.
{"formula": "Ba2Pd6InAs", "space_group": "R-3m", "property": "orbital make-up of the electronic states", "method": {"name": "r²SCAN, with Löwdin's projections of the states", "program": "our DFT code", "known_error": "In our tests on 61 crystals, our DFT code and VASP agreed within 0.05 eV on a centre and 1 point on a share nine times in ten, but another choice of orbitals often changes a share by 10 to 60% of itself, and typically moves a centre by 0.1 eV, or by 0.3 for an early metal's d and 0.7 for a metal's p."}, "notes": ["Our DFT code projects the states on free atoms' orbitals, made orthogonal by Löwdin's method, and our own script averages over energy, so counts and shares are approximate.", "A shell's centre is the mean energy of the middle 80% of its filled states, over all its element's atoms, and its marks are the means around their 10% and 90% points. Its count includes its share of the bonds, so a formally empty shell has one too.", "Energies are from the Fermi level, and states are counted down to −12 eV, or −17 for Ba 5p, In 5s, In 5p, As 4s and As 4p. A shell may have gaps between its marks, so its centre is a mean and needn't be a level. Weight in a distant band can pull a mark far out, and the centre too.", "Densities of states are of both spins, and are converged to about 5%, except beside narrow peaks and in dips. Those at the Fermi level are averaged over about 0.1 eV, so beside a steep edge they take in its tail.", "The rest of the states lies in shells that aren't named, such as most elements' outer s, or in no orbital, as between the atoms. Most metals' empty p shells aren't projected on, so their neighbours' counts and shares take in part of that weight.", "The empty d shell of Ba is projected on for the shares, and not for the counts.", "The d shell of Ba is wide enough to take in part of the neighbours' states, so its weight at the Fermi level can be too high.", "These states are calculated without spin–orbit coupling, which would split Ba 5p and In 5p."], "caution": "Some of these results are doubtful; see the notes after them.", "values": {"filled_shells": {"Ba 5p": {"electrons_per_atom": 6.0, "centre_eV": -13.67, "lower_mark_eV": -13.8, "upper_mark_eV": -13.5}, "Pd 4d": {"electrons_per_atom": 9.5, "centre_eV": -2.48, "lower_mark_eV": -4.0, "upper_mark_eV": -1.2}, "In 5s": {"electrons_per_atom": 1.2, "centre_eV": -6.04, "lower_mark_eV": -6.8, "upper_mark_eV": -2.8}, "In 5p": {"electrons_per_atom": 2.3, "centre_eV": -2.3, "lower_mark_eV": -4.6, "upper_mark_eV": -0.5}, "As 4s": {"electrons_per_atom": 1.5, "centre_eV": -11.92, "lower_mark_eV": -12.0, "upper_mark_eV": -7.9}, "As 4p": {"electrons_per_atom": 3.8, "centre_eV": -3.66, "lower_mark_eV": -5.7, "upper_mark_eV": -0.3}}, "states_at_the_fermi_level_per_eV_per_atom": 0.17, "mean_states_per_eV_per_atom_in_ranges_from_the_fermi_level": {"−1.5 to 0 eV": 0.89, "−0.3 to 0 eV": 0.67, "0 to 0.3 eV": 0.062, "0 to 1.5 eV": 0.34}, "shares_at_the_fermi_level_percent": {"Pd 4d": 54, "As 4p": 17, "Ba 5d": 10, "In 5p": 5, "the rest": 13}, "states_at_the_fermi_level_per_eV_per_atom_of_its_element": {"Ba 5d": 0.081, "Pd 4d": 0.15, "In 5s": 0.002, "In 5p": 0.085, "As 4s": 0.002, "As 4p": 0.29}}, "structure": {"cell": {"a": 6.684, "c": 17.975}, "sites": [["Ba", "6c", 0, 0, 0.2791], ["Pd", "18h", 0.1373, 0.8627, 0.1179], ["In", "3a", 0, 0, 0], ["As", "3b", 0, 0, 0.5]], "relaxed_in": "r²SCAN", "starting_structure": "a calculated one from the Alexandria database"}, "ground_state": {"method": "r²SCAN", "program": "our DFT code", "energy_above_hull_meV_per_atom": 50, "magnetic_order": "none"}, "notes_on_the_results": {"notes": ["Averaged over about 0.1 eV, the curve that gives the ranges' means has 0.400 at its own Fermi level, so the figures at the Fermi level depend much on how the states are smeared and sampled.", "Within 1.5 eV of the Fermi level the density of states, per eV and atom and averaged over about 0.1 eV, is highest (2.50) at the lower end of that range. Within 1.5 eV of the Fermi level it is lowest (0.062) at +0.15 eV."]}, "run_times": {"this_property": ["Our DFT code, r²SCAN single point with density of states, 2 runs (10 atoms, 7×7×7 k-mesh, 12×12×12 k-mesh for the density of states): 27 to 29 s each on 16 vCPUs (AMD EPYC).", "Of these, the runs added for the analysis of the shells (methods run: r²SCAN) used 7.7 vCPU-minutes.", "Of these, the runs added for the analysis of the Fermi level (methods run: r²SCAN) used 7.2 vCPU-minutes.", "A calculation may also rest on runs that weren't added for it."]}}